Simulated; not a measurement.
{"formula": "SrGe2", "space_group": "P-3m1", "property": "Seebeck coefficient against doping and temperature", "of": {"carriers": "holes"}, "method": {"name": "Boltzmann equation at a constant relaxation time, on HSE06's bands with spin–orbit coupling, as our own script fitted them to its levels and r²SCAN's", "program": "The DFT code and BoltzTraP2 26.3.1", "known_error": "In our tests on five undoped semimetals at 300 K, it had the wrong sign in two, and missed the measured coefficients by 8 to 79 μV/K, while it gave another, Fe₂VAl, a false gap of about 1 eV. In later tests with the DFT code on ScAs and WSi₂, whose bands overlap by over 1 eV, it had the right signs, and missed their small coefficients by up to 7 μV/K. Our only test on a doped crystal whose bands overlap by over 0.1 eV in r²SCAN was Cu₃SbSe₄, which is really a semiconductor, and there it missed measured coefficients by up to 370 μV/K."}, "notes": ["BoltzTraP2 interpolated the bands from 727 k-points that symmetry leaves distinct, and misses further points near the edges by about 1 meV.", "Each mass is that of one parabolic band with as many holes and the same conductivity or Seebeck coefficient. Those are of the holes alone, and count the undoped crystal's own among them.", "The values without an axis are for grains of all orientations side by side.", "While one sign of carrier conducts, the coefficient depends on how the relaxation time changes with energy, and not on its length. The second set of values has scattering in proportion to the density of states, which in doped crystals missed measurements by more, nearly always falling short, and sometimes had the wrong sign. Among undoped semimetals it had the measured sign in CoSi, NbP, NbAs, TaAs and ScAs, but on r²SCAN's bands not in Fe₂VAl.", "Doping only moves the Fermi level in the static crystal's bands, which is crude at 10²¹ per cm³. Phonon drag and polarons are left out, and whether the crystal can be so doped or so heated isn't calculated.", "The remaining notes are on the crystal's structure and ground state.", "The measured crystal that matches it was made under high pressure, and may be only metastable at normal pressure."], "caution": "Some of these results are doubtful; see the notes after them.", "structure": {"cell": {"a": 4.124, "c": 5.166}, "sites": [["Sr", "1a", 0, 0, 0], ["Ge", "2d", "1/3", "2/3", 0.4046]], "relaxed_in": "r²SCAN", "starting_structure": "a measured one from the Crystallography Open Database"}, "values": {"net_doping_per_cm3": [1e+18, 1e+19, 1e+20, 1e+21], "seebeck_coefficient_microvolt_per_K": {"300 K": [-21, -20, -15, 10], "600 K": [-33, -32, -22, 20], "900 K": [-41, -40, -29, 29]}, "seebeck_coefficient_with_scattering_by_density_of_states_microvolt_per_K": {"300 K": [20, 22, 36, -2], "600 K": [41, 42, 47, -4], "900 K": [41, 41, 42, -5]}, "seebeck_coefficient_by_axis_microvolt_per_K": {"a": {"300 K": [-25, -25, -20, 8], "600 K": [-41, -40, -31, 16], "900 K": [-52, -51, -41, 23]}, "c": {"300 K": [3, 4, 9, 14], "600 K": [9, 10, 18, 29], "900 K": [16, 17, 26, 43]}}, "conductivity_over_relaxation_time_1e18_per_ohm_m_s": {"300 K": [52, 52, 48, 80], "600 K": [55, 55, 52, 80], "900 K": [59, 59, 56, 80]}, "conductivity_over_relaxation_time_by_axis_1e18_per_ohm_m_s": {"a": {"300 K": [66, 65, 60, 83], "600 K": [69, 69, 64, 83], "900 K": [74, 74, 69, 83]}, "c": {"300 K": [24, 24, 25, 73], "600 K": [26, 26, 27, 73], "900 K": [29, 29, 30, 72]}}, "undoped_seebeck_coefficient_microvolt_per_K": {"300 K": -21, "600 K": -33, "900 K": -41}, "undoped_seebeck_coefficient_with_scattering_by_density_of_states_microvolt_per_K": {"300 K": 20, "600 K": 41, "900 K": 41}, "undoped_seebeck_coefficient_by_axis_microvolt_per_K": {"a": {"300 K": -25, "600 K": -41, "900 K": -52}, "c": {"300 K": 3, "600 K": 9, "900 K": 16}}, "undoped_conductivity_over_relaxation_time_1e18_per_ohm_m_s": {"300 K": 52, "600 K": 55, "900 K": 59}, "undoped_conductivity_over_relaxation_time_by_axis_1e18_per_ohm_m_s": {"a": {"300 K": 66, "600 K": 69, "900 K": 74}, "c": {"300 K": 24, "600 K": 26, "900 K": 29}}, "undoped_carriers_of_each_sign_per_cm3": {"300 K": 1.6e+20, "600 K": 1.8e+20, "900 K": 2.2e+20}, "fermi_level_below_the_valence_band_top_eV": {"300 K": [0.27, 0.27, 0.3, 0.77], "600 K": [0.28, 0.29, 0.32, 0.77], "900 K": [0.3, 0.31, 0.34, 0.76]}, "conductivity_mass_in_electron_masses": {"300 K": [0.13, 0.13, 0.15, 0.35], "600 K": [0.15, 0.15, 0.16, 0.35], "900 K": [0.17, 0.17, 0.18, 0.35]}, "seebeck_mass_in_electron_masses": {"300 K": [0.21, 0.21, 0.21, 0.32], "600 K": [0.22, 0.22, 0.22, 0.33], "900 K": [0.24, 0.24, 0.24, 0.34]}, "highest_power_factor_over_relaxation_time_1e10_W_per_m_K2_s": {"300 K": 0.74, "600 K": 3.1, "900 K": 6.9}, "doping_at_that_power_factor_per_cm3": {"300 K": 1e+21, "600 K": 1e+21, "900 K": 1e+21}, "seebeck_coefficient_at_that_power_factor_microvolt_per_K": {"300 K": 10, "600 K": 20, "900 K": 29}, "overlap_of_these_bands_eV": 0.37}, "ground_state": {"method": "r²SCAN", "program": "dft", "energy_above_hull_meV_per_atom": 0, "magnetic_order": "none"}, "notes_on_the_results": {"notes": ["The bands are r²SCAN's, corrected by a fit to HSE06's own levels at 85 k-points. Near the edges the fit misses a point that is left out of it by about 18 meV, on average.", "The bands have an overlap of 0.37 eV, against an overlap of 0.32 eV in r²SCAN with spin–orbit coupling. A narrow gap or an overlap can change much with the method, and these results with it.", "Within 0.3 eV of their top, the valence bands have maxima at a point near k = (0.06, 0.04, 0.47) (6 valleys). Here k is in the reciprocal axes of the conventional cell. Near the valence band's top the fit misses one of HSE06's own levels by 27 meV, so a valley there may be only the fit's, and the holes' masses and coefficients may be well off. Valleys with a barrier of under 15 meV between them count as one.", "If the real crystal has a gap, even HSE06 may leave it too narrow or closed, since the structure was relaxed without one, which can move the bonds that set it.", "The undoped crystal's own electrons and holes change the coefficient by 10 μV/K or more up to 10²⁰ per cm³ at 300 K, up to 10²⁰ at 600 K and up to 10²⁰ at 900 K, and the second set's often at heavier doping and lower temperature too. Those values, of which some even have their sign reversed, hang on the overlap, and on giving electrons and holes the same relaxation time.", "The undoped values hang on the overlap, and the coefficient above all on the assumption that electrons and holes have the same relaxation time. At 300, 600 and 900 K the two sets disagree even in its sign, so the bands alone don't settle it.", "The highest power factor is sought among the dopings of 10¹⁷ to 10²¹ per cm³ that give the coefficient the carriers' own sign, and leave the Fermi level within 0.5 eV of the overlap. At 300, 600 and 900 K it is still rising at one of those limits. At 300, 600 and 900 K its coefficient is under 100 μV/K in size, so the carriers' own conduction of heat would leave a poor thermoelectric."]}, "run_times": {"this_property": ["r²SCAN+SOC single point with band energies, 4 runs (3 atoms, 800 k-points): from 9 s (bands at 62 k-points) to 15 s (bands at 263 k-points) on 16 vCPUs (AMD EPYC), summing to 50 s.", "r²SCAN+SOC single point with band energies, 4 runs (3 atoms, 800 k-points): from 14 s (bands at 5 k-points) to 16 s (bands at 34 k-points) on 4 vCPUs (AMD EPYC), summing to 60 s.", "Gaussian-process model of a hybrid's correction to the bands, 4 runs: 1 to 2 s each on 4 vCPUs, summing to 7 s.", "HSE06+SOC single point with band energies, 3 runs (3 atoms, 100 k-points, light settings): from 30 s (bands at 20 k-points) to 41 s (bands at 28 k-points) on 16 vCPUs (AMD EPYC), summing to 1.8 min.", "BoltzTraP2, band interpolation and Boltzmann transport (3 atoms, 5 bands, 727 irreducible k-points): 30 s on 4 vCPUs (Intel Xeon).", "BoltzTraP2, band interpolation and search for valleys (3 atoms, 5 bands, 727 irreducible k-points): 28 s on 4 vCPUs (Intel Xeon).", "Together these used 50 vCPU-minutes."]}}